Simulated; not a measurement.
{"formula": "Na4VS4", "space_group": "I-42m", "property": "magnetic ground state among collinear orders", "method": {"name": "r²SCAN+rVV10", "program": "dft", "known_error": "On insulators without a U in our tests, it told rightly whether a magnet has a net moment or is an antiferromagnet in 124 of 135, missed measured ordered moments by 0.4 μB on average, and gave an order to 9 of 22 that really have none. Its competing phases and elements may have used any of our builds. Put on one zero, their energies agreed within 0.13 meV per atom in nine of ten, but about one magnetic run in fifty ended in another state."}, "notes": ["The moments are spins alone, and a site's is that within a sphere whose radius is about 0.4 of its atom's shortest bond.", "Without a U, the gap in r²SCAN+rVV10 of a compound with moments on an open d shell can be several times too narrow."], "caution": "Some of these results are doubtful; see the notes after them.", "structure": {"cell": {"a": 6.564, "c": 10.728}, "sites": [["Na", "4c", 0, 0.5, 0], ["Na", "4e", 0, 0, 0.3093], ["V", "2a", 0, 0, 0], ["S", "8i", 0.1983, 0.1983, 0.1178]], "relaxed_in": "r²SCAN+rVV10", "starting_structure": "a calculated one from the Alexandria database"}, "values": {"magnetic_order": "antiferromagnetic", "kind_of_order_is_decided_in_this_method": false, "net_moment_μB_per_formula_unit": 0.0, "site_moments_μB": {"V": [0.87, -0.87]}, "list_of_orders": [{"order": "the ground state's order (spins opposed in all of the V–V pairs at 6.56 Å and half at 7.09 Å)", "energy_meV_per_magnetic_atom": -0.8}, {"order": "spins opposed in half of the V–V pairs at 6.56 Å and half at 7.09 Å", "energy_meV_per_magnetic_atom": -0.3}, {"order": "parallel spins", "energy_meV_per_magnetic_atom": 0}, {"order": "spins opposed in none of the V–V pairs at 6.56 Å and all at 7.09 Å", "energy_meV_per_magnetic_atom": 0.8}]}, "ground_state": {"method": "r²SCAN+rVV10", "program": "dft", "energy_above_hull_meV_per_atom": 88}, "notes_on_the_results": {"notes": ["By their coarse meshes of k-points, the list's energies can be several meV off.", "The magnetic order is undecided, since the lowest states are too close to rank with confidence. One of them has a net moment of 1.0 μB per formula unit, and the values are for another. Spins are opposed in all of the V–V pairs at 6.56 Å and in half at 7.09 Å. The spins form alternating (110) layers, 4.6 Å apart. With its spins parallel, the net moment is 1.00 μB per formula unit, which counts the spin outside the spheres too.", "This is the lowest state found from five collinear starts. The list's distances and energies, per V, are from rougher runs with fewer k-points, on the structure relaxed from parallel spins. With the full k-points, and relaxed only where that promised a gain, this state lies 0.7 meV per V below parallel spins. Relaxing this order promised next to no gain, so its structure is the one to which the parallel start relaxed. The gap depends on the order: in r²SCAN+rVV10 and on the same k-points, another state, with a net moment of 1.0 μB per formula unit, has no gap. The list leaves out the state without moments, which lies at +410. In the list, the state at 0 is a metal."]}}